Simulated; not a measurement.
{"formula": "CaLaRh5As2", "space_group": "P4/mmm", "property": "orbital make-up of the electronic states", "method": {"name": "r²SCAN, with Löwdin's projections of the states", "program": "our DFT code", "known_error": "In our tests on 61 crystals, our DFT code and VASP agreed within 0.05 eV on a centre and 1 point on a share nine times in ten, but another choice of orbitals often changes a share by 10 to 60% of itself, and typically moves a centre by 0.1 eV, or by 0.3 for an early metal's d and 0.7 for a metal's p."}, "notes": ["Our DFT code projects the states on free atoms' orbitals, made orthogonal by Löwdin's method, and our own script averages over energy, so counts and shares are approximate.", "A shell's centre is the mean energy of the middle 80% of its filled states, over all its element's atoms, and its marks are the means around their 10% and 90% points. Its count includes its share of the bonds, so a formally empty shell has one too.", "Energies are from the Fermi level, and states are counted down to −12 eV, or −17 for La 5d, As 4s and As 4p. A shell may have gaps between its marks, so its centre is a mean and needn't be a level. Weight in a distant band can pull a mark far out, and the centre too.", "Densities of states are of both spins, and are converged to about 5%, except beside narrow peaks and in dips. Those at the Fermi level are averaged over about 0.1 eV, so beside a steep edge they take in its tail.", "The rest of the states lies in shells that aren't named, such as most elements' outer s, or in no orbital, as between the atoms. Most metals' empty p shells aren't projected on, so their neighbours' counts and shares take in part of that weight.", "The empty d shell of Ca is projected on for the shares, and not for the counts.", "The d shells of Ca and La are wide enough to take in part of the neighbours' states, so their weight in the filled states and at the Fermi level can be too high.", "The f shell of La is empty in the free atom, so its count is mixed in from other states, and its weight in the filled states and at the Fermi level depends much on the projection."], "structure": {"cell": {"a": 4.2, "c": 9.089}, "sites": [["Ca", "1a", 0, 0, 0], ["La", "1b", 0, 0, 0.5], ["Rh", "1d", 0.5, 0.5, 0.5], ["Rh", "4i", 0, 0.5, 0.2651], ["As", "2h", 0.5, 0.5, 0.1461]], "relaxed_in": "r²SCAN", "starting_structure": "a calculated one from the Alexandria database"}, "values": {"filled_shells": {"La 5d": {"electrons_per_atom": 2.3, "centre_eV": -2.45, "lower_mark_eV": -4.1, "upper_mark_eV": -0.8}, "La 4f": {"electrons_per_atom": 0.3, "centre_eV": -1.77, "lower_mark_eV": -3.3, "upper_mark_eV": -0.7}, "Rh 4d": {"electrons_per_atom": 8.4, "centre_eV": -2.24, "lower_mark_eV": -4.4, "upper_mark_eV": -0.8}, "As 4s": {"electrons_per_atom": 1.6, "centre_eV": -12.28, "lower_mark_eV": -13.3, "upper_mark_eV": -7.3}, "As 4p": {"electrons_per_atom": 3.5, "centre_eV": -4.64, "lower_mark_eV": -6.2, "upper_mark_eV": -1.4}}, "states_at_the_fermi_level_per_eV_per_atom": 0.42, "mean_states_per_eV_per_atom_in_ranges_from_the_fermi_level": {"−1.5 to 0 eV": 1.12, "−0.3 to 0 eV": 0.51, "0 to 0.3 eV": 0.35, "0 to 1.5 eV": 0.41}, "shares_at_the_fermi_level_percent": {"Rh 4d": 69, "As 4p": 8, "La 5d": 5, "Ca 3d": 2, "As 4s": 2, "La 4f": 1, "the rest": 14}, "states_at_the_fermi_level_per_eV_per_atom_of_its_element": {"Ca 3d": 0.077, "La 5d": 0.2, "La 4f": 0.023, "Rh 4d": 0.52, "As 4s": 0.03, "As 4p": 0.16}}, "ground_state": {"method": "r²SCAN", "program": "our DFT code", "energy_above_hull_meV_per_atom": 58, "magnetic_order": "none"}, "notes_on_the_results": {"notes": ["Within 1.5 eV of the Fermi level the density of states, per eV and atom and averaged over about 0.1 eV, is highest (2.03) at the lower end of that range. Within 1.5 eV of the Fermi level it is lowest (0.27) at +1.40 eV."]}, "run_times": {"this_property": ["Our DFT code, r²SCAN single point with density of states, 2 runs (9 atoms, 324 k-points, 2,048-point k-mesh for the density of states): 18 to 22 s each on 16 vCPUs (AMD EPYC).", "Of these, the runs added for the analysis of the shells (methods run: r²SCAN) used 5.9 vCPU-minutes.", "Of these, the runs added for the analysis of the Fermi level (methods run: r²SCAN) used 4.8 vCPU-minutes.", "A calculation may also rest on runs that weren't added for it."]}}